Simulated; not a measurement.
{"material": "amorphous Al₆₉Si₃₁ oxide", "family": "optical oxide films and glasses", "design": {"base": "Al", "second": "Si", "second_percent": 31, "third": null, "third_percent": 0, "fourth": null, "fourth_percent": 0}, "nominal_atomic_percent": {"Al": 25.99, "O": 62.34, "Si": 11.68}, "method": "One cell of this glass, which learned potentials quenched from the melt and DFT then relaxed. One cell's values scatter about the glass's. Springs kept the hot anions from pairing. So fast a quench leaves more disorder than a real glass has, and the composition may really crystallise or unmix. VASP then calculated the cells in r²SCAN+rVV10 at one k-point, without spin. A cell counts as relaxed if no force is over 0.15 eV/Å. A learned potential proposes how the ions follow a strain or a field, and directions in which it slides are pinned. That can leave one cell's modulus a fifth too high. The moduli are Voigt's averages, an upper bound. Neighbours are counted within 1.32 times the cation's usual distance to its three nearest anions, and their means are over the cations. The mean bond length averages each kind of bond's median. The formation energy is from the elements' crystals and molecules, whose runs had their own cutoff and k-meshes, with no correction. The electrons' responses are plain r²SCAN's. The spectrum is of independent electrons on a finer mesh, with the empty bands raised by HSE06's shift. Tauc's line is fitted where α is 30,000 to 200,000 per cm, and no gap is given where it ends well below the cells' lowest transitions. The index is at 633 nm, from ε∞ in a finite field, with that spectrum's dispersion.", "check_against_measurements": {"summary": "Against measurements on dense films and bulk glasses of oxides and oxynitrides, this method's mean error, and its root-mean-square error in a change, were: density 1% low and 5% (45 cases); Young's modulus 18% low and 21% (29 cases); index 1% high and 3% (34 cases); dielectric constant κ 3% low and 37% (76 cases); Tauc gap 13% low and 23% (31 cases, and 1 with no value). Over amorphous materials of all sorts, they were 1% high and 2% for 50 bond lengths, and 1% high and 13% for 53 coordination numbers. No formation energy or thermal conductivity was compared.", "properties": {"density": {"bar": "met", "least_change_taken_as_resolved": "12%"}, "Young's modulus": {"bar": "missed, with an error in a change of 21% (23% among films), against a bar of 11% and 64% for predicting no change", "least_change_taken_as_resolved": "26%"}, "refractive index": {"bar": "missed, with an error in a change of 4.1% among films, against a bar of 3.5% and 19% for predicting no change", "least_change_taken_as_resolved": "7%"}, "dielectric constant κ": {"bar": "missed, with an error in a change of 37% (45% among films), against a bar of 15% and 90% for predicting no change", "least_change_taken_as_resolved": "57%"}, "Tauc gap": {"bar": "missed, with an error in a change of 23%, against a bar of 9% and 39% for predicting no change", "least_change_taken_as_resolved": "26%"}, "mean bond length": {"bar": "missed, with an error in a change of 2.7% among films, against a bar of 2% and 22% for predicting no change", "least_change_taken_as_resolved": "4%"}, "mean coordination number": {"bar": "missed, with an error in a change of 13% (15% among films), against a bar of 10% and 69% for predicting no change", "least_change_taken_as_resolved": "17%"}}}, "atoms_in_the_cell": {"Al": 26, "O": 63, "Si": 12}, "density_g_per_cm3": 2.843, "youngs_modulus_gpa": 92.261, "mean_coordination": 4.316, "mean_bond_length_angstrom": 1.754, "formation_energy_ev_per_atom": -3.094, "static_dielectric_constant": 7.887, "refractive_index": 1.606, "tauc_gap_ev": 6.003, "bulk_modulus_gpa": 74.621, "shear_modulus_gpa": 35.652, "electronic_dielectric_constant": 2.545, "hse06_gap_between_levels_at_gamma_ev": 5.592, "failures": [], "structure_from_the_learned_potential": {"cubic_cell_side_angstrom": 10.619, "positions_angstrom": {"Al": [[1.962, 0.193, 2.344], [0.116, 7.965, 3.208], [9.917, 10.476, 2.819], [1.076, 9.4, 5.33], [9.358, 5.686, 4.892], [7.636, 6.084, 6.914], [6.851, 3.436, 5.248], [5.895, 10.41, 9.399], [2.017, 3.965, 10.037], [6.3, 9.208, 6.967], [6.056, 7.962, 1.138], [7.833, 0.988, 7.291], [1.33, 6.892, 0.48], [0.28, 2.954, 1.88], [0.864, 8.555, 8.069], [5.015, 2.178, 6.78], [9.639, 4.395, 10.05], [8.155, 1.673, 10.353], [4.372, 5.326, 5.242], [3.707, 10.025, 7.348], [6.815, 3.806, 0.751], [1.996, 0.676, 9.534], [2.456, 1.497, 5.197], [8.52, 8.751, 5.471], [1.774, 6.41, 5.63], [3.57, 9.623, 0.283]], "O": [[7.976, 6.606, 8.52], [1.872, 4.751, 8.498], [1.564, 3.759, 2.716], [8.397, 0.637, 3.056], [8.001, 4.744, 5.687], [4.672, 8.386, 7.185], [9.614, 0.776, 10.494], [0.445, 1.264, 2.383], [6.78, 2.092, 6.408], [2.212, 0.248, 0.613], [0.845, 6.851, 7.111], [10.445, 9.576, 6.86], [2.863, 7.919, 0.147], [5.317, 9.265, 0.118], [9.281, 6.354, 3.252], [5.201, 3.717, 0.138], [7.18, 2.033, 1.23], [5.105, 1.11, 10.279], [9.198, 8.852, 9.432], [5.716, 0.695, 3.058], [7.535, 7.662, 0.336], [2.198, 9.174, 6.822], [3.34, 10.183, 9.086], [4.296, 6.475, 9.061], [6.729, 8.291, 5.419], [6.292, 8.421, 2.787], [3.112, 0.862, 3.669], [2.905, 2.464, 9.972], [1.035, 9.703, 3.404], [6.755, 8.85, 8.672], [0.757, 7.09, 9.412], [7.037, 2.863, 3.662], [8.174, 3.443, 10.126], [9.474, 9.065, 4.05], [0.423, 5.105, 5.011], [0.953, 0.617, 5.518], [9.759, 5.71, 0.606], [9.961, 4.948, 8.443], [0.45, 3.44, 0.109], [1.237, 1.2, 8.052], [10.069, 9.375, 1.37], [7.848, 10.029, 6.517], [7.392, 0.848, 9.026], [2.76, 5.409, 4.404], [5.866, 6.044, 6.926], [7.404, 5.11, 1.698], [9.46, 1.522, 7.074], [5.083, 3.721, 5.546], [3.632, 9.728, 2.121], [9.511, 3.829, 2.441], [5.45, 0.052, 7.589], [0.796, 9.739, 9.493], [4.829, 2.921, 8.293], [1.023, 7.718, 4.775], [4.588, 9.324, 4.514], [8.876, 7.048, 5.959], [4.982, 6.588, 1.023], [3.395, 6.198, 6.545], [3.679, 1.041, 6.336], [2.037, 3.115, 5.262], [2.568, 5.479, 0.277], [5.136, 6.557, 4.311], [1.015, 7.092, 2.092]], "Si": [[7.113, 1.519, 2.81], [3.815, 6.559, 10.602], [1.64, 4.238, 4.214], [4.563, 6.796, 7.525], [4.412, 10.439, 3.332], [7.866, 7.907, 9.434], [5.651, 8.048, 4.188], [0.163, 0.66, 7.003], [8.978, 5.307, 1.992], [0.686, 5.799, 8.341], [10.038, 9.832, 10.429], [4.579, 2.544, 9.825]]}}, "structure_relaxed_by_dft": {"cubic_cell_side_angstrom": 10.613, "positions_angstrom": {"Al": [[1.964, 0.201, 2.344], [0.139, 7.977, 3.211], [9.917, 10.477, 2.833], [1.081, 9.399, 5.33], [9.349, 5.681, 4.893], [7.649, 6.073, 6.928], [6.844, 3.439, 5.26], [5.889, 10.397, 9.395], [2.008, 3.954, 10.026], [6.3, 9.194, 6.965], [6.049, 7.951, 1.134], [7.822, 0.985, 7.291], [1.31, 6.885, 0.48], [0.279, 2.946, 1.866], [0.866, 8.555, 8.058], [5.005, 2.175, 6.775], [9.624, 4.389, 10.033], [8.148, 1.674, 10.352], [4.36, 5.314, 5.218], [3.709, 10.017, 7.343], [6.803, 3.803, 0.757], [1.997, 0.685, 9.529], [2.456, 1.503, 5.195], [8.521, 8.747, 5.47], [1.778, 6.405, 5.619], [3.562, 9.614, 0.276]], "O": [[7.997, 6.593, 8.532], [1.874, 4.739, 8.485], [1.568, 3.756, 2.69], [8.397, 0.639, 3.075], [8.0, 4.738, 5.696], [4.669, 8.38, 7.179], [9.611, 0.782, 10.497], [0.445, 1.265, 2.389], [6.77, 2.091, 6.41], [2.208, 0.25, 0.615], [0.854, 6.846, 7.1], [10.441, 9.579, 6.857], [2.847, 7.915, 0.146], [5.313, 9.251, 0.112], [9.266, 6.343, 3.254], [5.188, 3.715, 0.148], [7.182, 2.033, 1.237], [5.101, 1.102, 10.28], [9.198, 8.852, 9.437], [5.719, 0.692, 3.061], [7.534, 7.66, 0.348], [2.203, 9.173, 6.818], [3.34, 10.181, 9.081], [4.278, 6.471, 9.054], [6.73, 8.293, 5.407], [6.287, 8.421, 2.779], [3.116, 0.866, 3.67], [2.9, 2.455, 9.969], [1.049, 9.706, 3.414], [6.755, 8.833, 8.667], [0.752, 7.085, 9.401], [7.027, 2.869, 3.672], [8.153, 3.444, 10.122], [9.475, 9.061, 4.048], [0.422, 5.104, 4.996], [0.953, 0.626, 5.517], [9.753, 5.706, 0.594], [9.954, 4.931, 8.422], [0.437, 3.429, 0.096], [1.224, 1.215, 8.058], [10.078, 9.378, 1.38], [7.848, 10.019, 6.52], [7.391, 0.838, 9.027], [2.758, 5.411, 4.384], [5.882, 6.045, 6.937], [7.393, 5.112, 1.696], [9.443, 1.53, 7.053], [5.072, 3.717, 5.55], [3.633, 9.725, 2.114], [9.503, 3.821, 2.423], [5.45, 0.048, 7.584], [0.803, 9.735, 9.484], [4.821, 2.913, 8.292], [1.034, 7.72, 4.774], [4.58, 9.314, 4.512], [8.872, 7.046, 5.96], [4.972, 6.584, 1.021], [3.399, 6.19, 6.528], [3.673, 1.036, 6.334], [2.04, 3.122, 5.246], [2.548, 5.471, 0.268], [5.141, 6.548, 4.306], [1.008, 7.081, 2.095]], "Si": [[7.113, 1.525, 2.819], [3.798, 6.553, 10.597], [1.635, 4.24, 4.19], [4.566, 6.787, 7.518], [4.41, 10.435, 3.329], [7.872, 7.9, 9.437], [5.649, 8.042, 4.183], [0.157, 0.672, 7.001], [8.97, 5.306, 1.988], [0.685, 5.792, 8.328], [10.046, 9.832, 10.429], [4.575, 2.539, 9.828]]}}, "run_times": ["melt and quench on the learned potential PET-MAD-S 1.6, 6 runs (98 to 101 atoms): 2,888 to 3,543 s each on 4 vCPUs (Intel Xeon).", "r²SCAN+rVV10 relaxation in VASP, 6 runs (98 to 101 atoms): 196 to 472 s each on 16 vCPUs (AMD EPYC, Intel Xeon).", "r²SCAN response to a field in VASP, 4 runs (98 to 101 atoms): 432 to 685 s each on 16 vCPUs (AMD EPYC, Intel Xeon).", "r²SCAN+rVV10 force constants in VASP, 4 runs (98 to 101 atoms): 333 to 536 s each on 16 vCPUs (AMD EPYC, Intel Xeon).", "r²SCAN+rVV10 elastic constants in VASP, 5 runs (98 to 101 atoms): 475 to 720 s each on 16 vCPUs (AMD EPYC, Intel Xeon).", "HSE06 levels in VASP, 4 runs (98 to 101 atoms): 95 to 150 s each on 16 vCPUs (AMD EPYC, Intel Xeon).", "r²SCAN optical spectrum in VASP, 4 runs (98 to 101 atoms): 277 to 398 s each on 16 vCPUs (Intel Xeon).", "r²SCAN response to a field in VASP (again, by damped steps, as the Born charges had missed their sum rule) (101 atoms): 939 s on 16 vCPUs (Intel Xeon).", "r²SCAN+rVV10 elastic constants in VASP, with no result: 821 s on 16 vCPUs (AMD EPYC)."]}